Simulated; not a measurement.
{"material": "amorphous Ge₂₆Si₂₅Ag₁₂Se₃₇", "family": "infrared chalcogenide glasses", "design": {"base": "Se", "second": "Ge", "second_percent": 26, "third": "Ag", "third_percent": 12, "fourth": "Si", "fourth_percent": 25}, "nominal_atomic_percent": {"Ag": 12.0, "Ge": 26.0, "Se": 37.0, "Si": 25.0}, "method": "One cell of this glass, which learned potentials quenched from the melt and DFT then relaxed. One cell's values scatter about the glass's. The melts were cooled under a load, which was chosen to bring six trial glasses near their measured densities. So fast a quench leaves more disorder than a real glass has, and the composition may really crystallise or unmix. VASP then calculated the cells in r²SCAN+rVV10 at one k-point, without spin. A cell counts as relaxed if no force is over 0.15 eV/Å. A learned potential proposes how the ions follow a strain or a field, and directions in which it slides are pinned. That can leave one cell's modulus a fifth too high. The moduli are Voigt's averages, an upper bound. Neighbours are counted within 0.4 Å of the sum of their covalent radii but not across four-membered rings, and their means are over the atoms. The mean bond length averages each kind of bond's median. The formation energy is from the elements' crystals and molecules, whose runs had their own cutoff and k-meshes, with no correction. The electrons' responses are plain r²SCAN's. The spectrum is of independent electrons on a finer mesh, with the empty bands raised by HSE06's shift. Tauc's line is fitted where α is 100,000 to 400,000 per cm. The index is at 1550 nm, from that spectrum alone. The index leaves out the defects' absorption, below the Tauc gap or under 0.25 eV in r²SCAN. A nearly gapless cell's index can be a fifth from the others'.", "check_against_measurements": {"summary": "Against measurements on chalcogenide films and glasses, this method's mean error, and its root-mean-square error in a change, were: density 3% low and 4% (32 cases, and 1 with no value); Young's modulus 14% low and 20% (32 cases); index 7% high and 11% (18 cases); dielectric constant κ 4% high and 24% (8 cases, and 2 with no value); Tauc gap 22% low and 29% (27 cases). Over amorphous materials of all sorts, they were 1% high and 2% for 50 bond lengths, and 1% high and 13% for 53 coordination numbers. Between like materials the Tauc gap did no better than predicting no change. There were too few cases to judge dielectric constant κ. No formation energy or thermal conductivity was compared.", "properties": {"density": {"bar": "met", "least_change_taken_as_resolved": "10%"}, "Young's modulus": {"bar": "missed, with an error in a change of 20%, against a bar of 13% and 44% for predicting no change", "least_change_taken_as_resolved": "22%"}, "refractive index": {"bar": "missed, with an error in a change of 11%, against a bar of 3.5% and 22% for predicting no change", "least_change_taken_as_resolved": "13%"}, "mean bond length": {"bar": "missed, with an error in a change of 2.7% among films, against a bar of 2% and 22% for predicting no change", "least_change_taken_as_resolved": "4%"}, "mean coordination number": {"bar": "missed, with an error in a change of 13% (15% among films), against a bar of 10% and 69% for predicting no change", "least_change_taken_as_resolved": "17%"}}, "failed": {"Tauc gap, between like materials": "an error in a change of 29%, against a bar of 9% and 24% for predicting no change"}}, "atoms_in_the_cell": {"Ag": 12, "Ge": 26, "Se": 37, "Si": 25}, "density_g_per_cm3": 4.861, "youngs_modulus_gpa": 46.373, "mean_coordination": 3.64, "mean_bond_length_angstrom": 2.515, "formation_energy_ev_per_atom": -0.024, "refractive_index": 4.165, "bulk_modulus_gpa": 36.176, "shear_modulus_gpa": 18.025, "hse06_gap_between_levels_at_gamma_ev": 0.6, "failures": ["It gave no response to a field. Its gap in r²SCAN is under 0.25 eV, which is too narrow for a finite field."], "structure_from_the_learned_potential": {"cubic_cell_side_angstrom": 13.183, "positions_angstrom": {"Ag": [[2.112, 7.538, 10.268], [1.843, 5.749, 12.669], [7.912, 11.182, 4.041], [3.938, 0.984, 7.52], [6.942, 2.537, 3.264], [9.458, 4.291, 7.039], [11.85, 9.438, 9.763], [8.616, 6.521, 5.648], [11.223, 5.203, 4.856], [2.037, 11.266, 12.122], [9.453, 3.564, 1.829], [0.426, 3.176, 11.882]], "Ge": [[4.807, 1.179, 2.956], [12.49, 8.012, 4.138], [1.527, 1.257, 8.211], [10.738, 1.009, 4.639], [11.633, 6.408, 11.338], [4.682, 10.659, 7.588], [13.139, 10.088, 0.313], [8.529, 0.448, 3.598], [10.614, 1.707, 6.969], [12.639, 2.742, 7.932], [9.123, 3.169, 4.568], [2.588, 7.598, 2.794], [5.178, 6.702, 7.668], [3.714, 0.779, 0.677], [12.661, 10.58, 2.794], [1.403, 4.677, 1.726], [12.183, 10.944, 7.579], [11.091, 8.735, 12.434], [4.477, 11.895, 11.192], [10.147, 5.606, 9.467], [4.83, 10.861, 1.542], [8.043, 6.325, 0.228], [5.531, 12.183, 3.904], [5.53, 12.627, 6.346], [3.654, 4.894, 6.952], [3.542, 1.699, 5.094]], "Se": [[10.366, 7.285, 3.065], [4.651, 7.063, 10.03], [3.403, 11.03, 4.532], [1.09, 12.163, 6.994], [7.507, 9.151, 5.694], [2.994, 3.91, 9.061], [1.43, 8.193, 0.696], [4.947, 0.848, 9.942], [1.214, 9.959, 10.14], [11.018, 12.852, 8.618], [11.443, 5.048, 0.255], [6.654, 5.952, 3.897], [2.551, 11.86, 1.311], [8.478, 7.527, 9.522], [8.385, 13.05, 10.845], [10.386, 11.171, 2.077], [11.443, 2.728, 10.227], [4.082, 3.937, 12.336], [7.725, 12.737, 7.321], [12.11, 6.944, 8.059], [4.839, 8.742, 12.837], [0.931, 2.232, 1.104], [1.924, 8.491, 7.03], [1.277, 2.744, 5.104], [3.603, 4.072, 2.674], [1.217, 0.595, 10.563], [7.59, 9.136, 2.071], [8.818, 0.994, 1.127], [8.319, 4.594, 11.59], [5.915, 10.293, 9.817], [0.183, 12.833, 3.7], [5.903, 12.411, 13.12], [0.523, 5.538, 10.48], [5.114, 3.367, 5.909], [10.714, 11.089, 5.606], [11.464, 12.412, 12.178], [7.624, 2.733, 8.513]], "Si": [[4.474, 7.177, 1.357], [7.183, 8.542, 13.06], [0.919, 6.114, 3.71], [12.126, 0.595, 10.462], [8.208, 10.836, 10.225], [11.019, 7.464, 6.066], [6.948, 4.529, 9.712], [1.532, 4.977, 5.706], [11.4, 3.107, 3.509], [12.41, 1.274, 2.361], [4.951, 4.94, 1.07], [4.703, 4.782, 10.301], [5.898, 7.951, 3.013], [9.57, 9.521, 8.847], [10.844, 0.013, 1.107], [12.699, 4.944, 6.902], [2.266, 10.492, 8.148], [7.143, 4.769, 1.889], [4.105, 8.87, 4.243], [7.497, 6.043, 7.936], [8.886, 9.899, 12.257], [4.206, 8.54, 6.547], [10.333, 6.973, 0.798], [7.087, 0.642, 9.194], [9.592, 9.327, 6.525]]}}, "structure_relaxed_by_dft": {"cubic_cell_side_angstrom": 13.249, "positions_angstrom": {"Ag": [[2.209, 7.558, 10.333], [2.069, 5.878, 12.758], [8.042, 11.202, 3.918], [3.982, 1.008, 7.526], [7.002, 2.571, 3.373], [9.693, 4.635, 7.088], [11.867, 9.608, 10.01], [8.592, 6.62, 5.598], [11.461, 5.213, 4.85], [1.947, 11.543, 12.065], [9.458, 3.63, 2.105], [0.284, 3.25, 11.932]], "Ge": [[5.001, 1.007, 3.06], [12.499, 8.001, 4.139], [1.565, 1.345, 8.252], [11.12, 0.614, 4.693], [11.659, 6.488, 11.585], [4.635, 10.729, 7.719], [13.238, 10.23, 0.29], [8.704, 0.423, 3.702], [10.789, 1.584, 6.88], [12.662, 2.754, 8.005], [9.207, 3.024, 4.871], [2.552, 7.555, 2.875], [5.25, 6.772, 7.684], [3.991, 0.809, 0.716], [12.737, 10.66, 2.778], [1.437, 4.752, 1.696], [12.353, 10.834, 7.553], [11.051, 8.824, 12.615], [4.454, 12.063, 11.176], [10.237, 5.66, 9.657], [4.753, 10.87, 1.467], [7.999, 6.373, 0.21], [5.582, 12.029, 3.933], [5.456, 12.611, 6.334], [3.682, 4.967, 6.932], [3.669, 1.729, 5.099]], "Se": [[10.253, 7.203, 3.236], [4.757, 7.092, 10.089], [3.321, 10.983, 4.369], [1.118, 12.245, 7.002], [7.577, 9.243, 5.737], [2.96, 4.067, 9.069], [1.253, 8.227, 0.84], [5.036, 0.953, 9.902], [1.228, 9.976, 10.21], [11.146, 12.834, 8.598], [11.395, 5.087, 0.409], [6.593, 5.973, 3.886], [2.552, 12.057, 1.198], [8.535, 7.588, 9.638], [8.399, 13.108, 10.796], [10.453, 11.218, 1.997], [11.468, 2.731, 10.218], [4.167, 3.895, 12.334], [7.695, 12.794, 7.245], [12.281, 6.988, 8.182], [4.718, 8.744, 12.887], [0.866, 2.328, 1.037], [1.939, 8.566, 7.02], [1.375, 2.683, 5.123], [3.608, 4.022, 2.657], [1.186, 0.682, 10.62], [7.576, 9.156, 1.992], [8.793, 1.047, 1.204], [8.362, 4.639, 11.605], [5.849, 10.356, 9.87], [0.129, 13.028, 3.6], [5.952, 12.413, 13.115], [0.491, 5.639, 10.732], [5.185, 3.373, 6.01], [10.837, 10.993, 5.578], [11.387, 12.511, 12.179], [7.853, 2.787, 8.5]], "Si": [[4.408, 7.15, 1.35], [7.104, 8.561, 13.02], [0.843, 6.047, 3.749], [12.159, 0.576, 10.461], [8.184, 10.884, 10.226], [11.149, 7.435, 6.159], [7.031, 4.565, 9.676], [1.511, 4.928, 5.735], [11.421, 2.966, 3.756], [12.384, 1.423, 2.232], [4.971, 4.909, 1.053], [4.766, 4.791, 10.295], [5.883, 7.961, 2.964], [9.675, 9.571, 8.947], [10.82, 0.063, 1.063], [12.74, 4.971, 7.003], [2.226, 10.559, 8.201], [7.175, 4.774, 1.893], [4.118, 8.847, 4.284], [7.598, 6.14, 7.935], [8.786, 10.041, 12.334], [4.237, 8.629, 6.607], [10.254, 7.031, 0.898], [7.164, 0.705, 9.115], [9.657, 9.297, 6.6]]}}, "run_times": ["melt and quench on the learned potential PET-MAD-S 1.6 (with VASP's single points, to correct its pressure), 6 runs (100 atoms): 5,551 to 8,156 s each on 4 vCPUs (AMD EPYC).", "r²SCAN+rVV10 relaxation in VASP, 6 runs (100 atoms): 477 to 1,130 s each on 16 vCPUs (AMD EPYC).", "r²SCAN response to a field in VASP, with no result, 3 runs: 96 to 108 s each on 16 vCPUs (AMD EPYC, Intel Xeon).", "r²SCAN+rVV10 elastic constants in VASP, 6 runs (100 atoms): 584 to 996 s each on 16 vCPUs (AMD EPYC, Intel Xeon).", "HSE06 levels in VASP, 4 runs (100 atoms): 170 to 299 s each on 16 vCPUs (AMD EPYC).", "r²SCAN optical spectrum in VASP, 4 runs (100 atoms): 407 to 754 s each on 16 vCPUs (AMD EPYC).", "r²SCAN response to a field in VASP (100 atoms): 4,167 s on 16 vCPUs (AMD EPYC).", "r²SCAN+rVV10 force constants in VASP (100 atoms): 693 s on 16 vCPUs (AMD EPYC)."]}